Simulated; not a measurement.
{"formula": "Hf2Zr3P2Te4", "space_group": "R-3m", "property": "electric field gradients and quadrupole couplings", "method": {"name": "r²SCAN+rVV10", "program": "dft", "known_error": "In our tests on 74 crystals, 83 quadrupole couplings of various elements lay typically 10% from the measured ones, and within 25% four times in five, though small ones can be far off."}, "notes": ["The gradients are for atoms at rest. Vzz is the tensor's principal value of largest size. A coupling is the size of eQVzz/h, for the isotope's tabulated quadrupole moment Q (Stone, IAEA, INDC(NDS)-0833, 2021). A site's number counts its element's sites in the structure's order.", "Spin–orbit coupling is left out, which can move the gradients at and beside Hf and Te. In our tests it moved some heavy elements' by next to nothing, and Bi's in Bi₂Se₃ by over half."], "caution": "Some of these results are doubtful; see the notes after them.", "values": {"sites": {"Hf": {"Vzz_1e21_V_per_m2": -7.23, "asymmetry": 0.0, "Vzz_axis": "along c", "isotope": "177Hf", "quadrupole_coupling_size_MHz": 589, "highest_NQR_line_MHz": 126}, "Zr1": {"Vzz_1e21_V_per_m2": -0.91, "asymmetry": 0.0, "isotope": "91Zr", "quadrupole_coupling_size_MHz": 3.85, "highest_NQR_line_MHz": 1.16}, "Zr2": {"Vzz_1e21_V_per_m2": -0.54, "asymmetry": 0.0, "isotope": "91Zr", "quadrupole_coupling_size_MHz": 2.28, "highest_NQR_line_MHz": 0.684}, "P": {"Vzz_1e21_V_per_m2": null}, "Te1": {"Vzz_1e21_V_per_m2": -5.12, "asymmetry": 0.0}, "Te2": {"Vzz_1e21_V_per_m2": 6.28, "asymmetry": 0.0}}}, "structure": {"cell": {"a": 3.8, "c": 61.509}, "sites": [["Hf", "6c", 0, 0, 0.4424], ["Zr", "3a", 0, 0, 0], ["Zr", "6c", 0, 0, 0.0641], ["P", "6c", 0, 0, 0.2467], ["Te", "6c", 0, 0, 0.1394], ["Te", "6c", 0, 0, 0.3644]], "relaxed_in": "r²SCAN+rVV10", "starting_structure": "a calculated one, made by putting other elements into a structure from the Materials Project or the Crystallography Open Database and relaxing it with the learned potential PET-OMat"}, "ground_state": {"method": "r²SCAN+rVV10", "program": "dft", "energy_above_hull_meV_per_atom": 19, "magnetic_order": "none"}, "notes_on_the_results": {"notes": ["In 10²¹ V/m², Vzz comes out as −0.13 (asymmetry 0.00) at P. That isn't given as a value, since it changes much with the k-points.", "At Zr1, Zr2, Te1 and Te2, a coarser mesh of k-points may change the gradient by up to a quarter, or by 0.04 × 10²¹ V/m² where it is small."]}, "run_times": {"this_property": ["r²SCAN+rVV10 single point with electric field gradients, 2 runs (11 atoms): 11 s (338 k-points) and 25 s (968 k-points) on 16 vCPUs (AMD EPYC)."]}}